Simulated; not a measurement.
{"formula": "Y3Fe2CoNi6", "space_group": "R-3m", "property": "magnetocrystalline anisotropy and orbital moments", "method": {"name": "r²SCAN with spin–orbit coupling, by second variation with a local stand-in for r²SCAN's exchange–correlation kernel in the spins' response", "program": "dft", "known_error": "On 20 ferromagnetic metals in our tests, given their measured structures and orders, it had the measured easy direction for 15 and the anisotropy constant within a factor of two for 10, but another order can reverse its sign."}, "notes": ["Orbital moments are means over a site's atoms, within atomic spheres, in second variation, and positive where parallel to the atom's spin.", "The finest k-mesh has 6,912 points, with 103 empty bands and a smearing of 0.1 eV.", "The anisotropy is for 0 K, and includes the dipolar energy. We haven't tested the orbital moments against measurements.", "An element's sites are numbered as they come in the structure.", "The remaining notes are on the crystal's structure and ground state.", "r²SCAN puts the magnetic metals Cr, Fe and Co too low in energy beside many of their compounds, so one that has been made can seem unstable, most of all where that element is among its competing phases.", "r²SCAN can give a metal moments that are too large, or that the real one lacks, and can choose the wrong order."], "caution": "Some of these results are doubtful; see the notes after them.", "structure": {"cell": {"a": 5.004, "c": 24.177}, "sites": [["Y", "3a", 0, 0, 0], ["Y", "6c", 0, 0, 0.1392], ["Fe", "6c", 0, 0, 0.3325], ["Co", "3b", 0, 0, 0.5], ["Ni", "18h", 0.1653, 0.8347, 0.4137]], "relaxed_in": "r²SCAN", "starting_structure": "a calculated one from the Open Quantum Materials Database"}, "values": {"anisotropy_constant_MJ_per_m3": -0.43, "anisotropy_energy_meV_per_magnetic_atom": -0.16, "easy_plane_at_right_angles_to": "c", "direction_is_clear_of_the_k_point_error": true, "field_that_turns_it_out_of_the_plane_T": 2.2, "spin_magnetisation_T": 0.5, "orbital_moments_μB": {"spins along c": {"Y2": -0.006, "Fe": 0.052, "Co": 0.082, "Ni": 0.029}, "spins along a": {"Y2": -0.004, "Fe": 0.044, "Co": 0.085, "Ni": 0.029}}}, "ground_state": {"method": "r²SCAN", "program": "dft", "energy_above_hull_meV_per_atom": 72, "magnetic_order": "ferromagnetic"}, "notes_on_the_results": {"notes": ["Spin–orbit coupling is added to the collinear state by second variation. In r²SCAN the spin moments within atomic spheres are Y1 −0.14, Y2 −0.20, Fe 2.85, Co 1.29, Ni 0.44 μB. The magnetic atoms are taken to be those of Fe and Co.", "The spins lie in the plane at right angles to c. Along c they cost 0.157 meV per magnetic atom more, so K = −0.43 MJ/m³, to within about 0.15 from the k-points and their smearing.", "In meV per magnetic atom, the energy along a less that along c is made of −0.153 from spin–orbit coupling in second variation and −0.005 from the dipolar fields of every atom's moment (without a sample's shape). Half the change in each element's spin–orbit energy is Y −0.088, Fe −0.059, Co +0.002, Ni −0.007. That splits what two elements cause together equally between them, and would add up to the first part if second order were exact.", "As a magnet it has no easy axis, and so no magnetic hardness.", "The DFT code's own check of how the spins respond is poor here, so second variation may be far off a self-consistent result."]}, "run_times": {"this_property": ["r²SCAN single point with force-theorem magnetic anisotropy, 3 runs (12 atoms, 256 k-points, spin-polarised): from 58 s to 6.6 min (6,912-point k-mesh for the non-self-consistent bands) on 16 vCPUs (Intel Xeon), summing to 10 min.", "pymatgen, Ewald sums of magnetic dipoles: 2 s on 4 vCPUs (AMD EPYC).", "Together these used 2.7 vCPU-hours."]}}